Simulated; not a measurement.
{"formula": "TiTaMoRu", "space_group": "P4mm", "property": "relaxed structure and formation energy", "method": {"name": "r²SCAN", "program": "dft", "known_error": "On alloys and other crystals with few anions or none in our tests, it missed measured formation enthalpies by 0.05 eV per atom and volumes by 1.5% on average. Its competing phases and elements may have used any of our builds. Put on one zero, their energies agreed within 0.13 meV per atom in nine of ten, but about one magnetic run in fifty ended in another state."}, "notes": ["A learned potential took the relaxation's first steps, and DFT finished it. No distortion of lower symmetry was looked for, except any that an order of spins or orbitals brings, so the crystal may be unstable against one.", "The values with spin–orbit coupling rest on a further run, with no atom moved. All the others leave it out.", "The hull is built from a list of measured and predicted phases of these elements, in the same method. Most of those were relaxed by a learned potential and then loosely by DFT, which in a few left the potential's cell as it was.", "In our tests the cohesive energies of 22 transition metals missed by 0.4 eV per atom on average, and a compound carries its elements' errors in proportion.", "The states at the Fermi level are averaged over about 0.1 eV.", "Our list of phases has no other structure of this formula, so none was compared."], "structure": {"cell": {"a": 3.144, "c": 6.329}, "sites": [["Ti", "1a", 0, 0, 0], ["Ta", "1a", 0, 0, 0.4979], ["Mo", "1b", 0.5, 0.5, 0.7534], ["Ru", "1b", 0.5, 0.5, 0.2484]], "relaxed_in": "r²SCAN", "before_relaxation": {"source": "a calculated one from the Alexandria database", "space_group": "P4mm", "cell": {"a": 3.16, "c": 6.354}, "sites": [["Ti", "1a", 0, 0, 0], ["Ta", "1a", 0, 0, 0.4985], ["Mo", "1b", 0.5, 0.5, 0.7543], ["Ru", "1b", 0.5, 0.5, 0.2479]]}}, "values": {"formation_energy_eV_per_atom": -0.428, "energy_above_hull_meV_per_atom": 91, "cohesive_energy_eV_per_atom": 6.57, "band_gap_eV": 0.0, "states_at_fermi_level_per_eV_per_atom": 0.76, "unenhanced_sommerfeld_coefficient_mJ_per_K2_per_mol_of_atoms": 1.79, "density_g_per_cm3": 11.3, "volume_Å3_per_atom": 15.64, "magnetic_order": "none", "formation_energy_with_spin_orbit_eV_per_atom": -0.431, "band_gap_with_spin_orbit_eV": 0.0, "states_at_fermi_level_with_spin_orbit_per_eV_per_atom": 0.75, "dimensions_of_bonding": 3, "is_polar": true, "nearest_neighbours_Å": {"Ti–Mo": 2.72, "Ti–Ru": 2.72, "Ta–Ru": 2.73}, "neighbours": {"Ti": "4 Mo at 2.72 Å, 4 Ru at 2.72 Å, 4 Ti at 3.14 Å and 2 Ta at 3.15 and 3.18 Å", "Ta": "4 Ru at 2.73 Å, 4 Mo at 2.75 Å, 4 Ta at 3.14 Å and 2 Ti at 3.15 and 3.18 Å", "Mo": "4 Ti at 2.72 Å, 4 Ta at 2.75 Å, 2 Ru at 3.13 and 3.20 Å and 4 Mo at 3.14 Å", "Ru": "4 Ti at 2.72 Å, 4 Ta at 2.73 Å, 2 Mo at 3.13 and 3.20 Å and 4 Ru at 3.14 Å"}, "lowest_mixture_of_other_formulas": [{"formula": "TaMo", "space_group": "Pm-3m", "share_of_atoms": 0.5, "formation_energy_eV_per_atom": -0.199, "structure_is_from": "OQMD"}, {"formula": "TiRu", "space_group": "Pm-3m", "share_of_atoms": 0.5, "formation_energy_eV_per_atom": -0.839, "structure_is_from": "the Materials Project"}], "energy_above_that_mixture_meV_per_atom": 91}, "notes_on_the_results": {"notes": ["The formation energy is relative to ω-Ti (lower in r²SCAN than its usual form), bcc Ta, bcc Mo and hcp Ru.", "No lower state came from starting with parallel or opposed spins."]}, "run_times": {"relaxation_and_ground_state": ["The learned potential PET-MAD, first guess at the structure, which DFT may not use (4 atoms): 14 s on 4 vCPUs (Intel Xeon).", "r²SCAN single point, 15 runs: from 7 s (4 atoms, 486 k-points, light settings) to 41 s (8 atoms, 243 k-points, spin-polarised, light settings) on 4 vCPUs (Intel Xeon), summing to 4.7 min.", "r²SCAN relaxation (4 atoms, 576 k-points, 6 steps): 25 s on 4 vCPUs (Intel Xeon).", "r²SCAN relaxation (4 atoms, 3,388 k-points, 5 steps): 14 s on 16 vCPUs (Intel Xeon).", "r²SCAN single point with band energies (4 atoms, 810 k-points, bands at 306 k-points): 15 s on 4 vCPUs (Intel Xeon).", "r²SCAN single point with density of states (4 atoms, 2,250 k-points): 21 s on 4 vCPUs (Intel Xeon).", "r²SCAN+SOC single point with density of states (4 atoms, 2,250 k-points): 28 s on 16 vCPUs (Intel Xeon).", "Together these used 35 vCPU-minutes."]}}